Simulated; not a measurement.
{"step": "Si–H + H₂O → Si–OH + H₂", "site": "a dangling bond on Si, backed by two Si and one Ge", "place": "0.4 Å into the Si₀.₇₅Ge₀.₂₅ from interface 1, the upper (001) face of Si₀.₇₅Ge₀.₂₅ under SiO₂", "stack": "HfO₂/SiO₂ on Si₀.₇₅Ge₀.₂₅(001)", "series": ["a molecule that takes the H off one passivated site (at H104, a dangling bond on Si, backed by two Si and one Ge) in a stack of HfO₂/SiO₂ on Si₀.₇₅Ge₀.₂₅(001), by the molecule", "the step X–H + H₂O → X–OH + H₂ (X is the site's own atom), at the dangling bonds in a stack of HfO₂/SiO₂ on Si₀.₇₅Ge₀.₂₅(001)"], "model": "The clean cell has 289 atoms and is 10.9 × 10.9 Å in the plane. It repeats 16 Å of Si₀.₇₅Ge₀.₂₅, 6 Å of amorphous SiO₂, 10 Å of amorphous HfO₂ and 6 Å of amorphous SiO₂, with no vacuum. The cell is a periodic stack of 16 Å of Si₀.₇₅Ge₀.₂₅(001), at Si's r²SCAN lattice in the plane, and 10 Å of amorphous HfO₂, of about 9.5 g/cm³, with 6 Å of amorphous SiO₂ between them on each side. The alloy is ordered, and its outermost plane on each face is all Si. The channel's two faces have 24 Si–O and 4 Si–H bonds, and 2 Si–Si between their own atoms. The film has just enough oxygen to close every shell. The learned potentials NEP89 and PET-MAD melted the film and cooled it over about 160 ps, with restraints that kept the faces' chosen bonds, the layers and a small dipole, and kept it from crystallising. It was chosen from several such quenches for a clean gap and a weak field in the channel, in r²SCAN, as HfO₂/SiO₂ on Si(001), whose elements were then changed. r²SCAN made and undid 12 defects in it, to let it settle, and relaxed its atoms and its period. A real interface has many local structures, and this is only one model.", "method": "Plane-wave PAW DFT in our DFT code, with waves that fade out about a cutoff of 510 eV and end at 561, the one k-point (¼, ¼, ¼) and 0.01 eV of Gaussian smearing. A model of springs sketched routes for this step, with its possible partners and the sides from which they meet. A learned potential followed those, and proposed 4 routes. The meta-GGA r²SCAN took a single point at each one's top, and relaxed the ends of each, with all atoms free in a fixed lattice. It ran a climbing-image nudged elastic band of five inner images on 3 of them, and the one with about the lowest top is given, with a preference for the named bonds and for low ends. The screened hybrid HSE06 then relaxed that route's ends and band again. The values in the double range-separated hybrid HISS are single points on HSE06's structures. The values in r²SCAN+rVV10 and the GGA RPBE are single points on r²SCAN's structures. The periodic images of each stage's fitted dipole are removed by this study's own model of layered dielectrics. Every functional's start, top and end were solved with a search for lower electronic states. This is one step at one site of one model, and another mechanism can be lower. The energies have no vibrations, tunnelling or temperature.", "known_errors": "Against 10 measured activation energies of H₂'s reaction with dangling bonds and of the H's loss, with zero-point terms, HSE06 was 0.35 eV off on average (16% of their size). That missed our marks, but beat predicting no change between like cases. The others' mean misses were: HISS 0.36 eV (17%), r²SCAN 0.39 eV (18%). At the Si and Ge of a channel, its barriers counted from H₂ in the gas were on average 0.33 eV too low (21%), and its energies to free an H atom 0.48 eV too high (18%). Some of the measured barriers count from H₂ dissolved in the oxide, which could move that first error by 0.1 eV (6%) either way. Those are all in Si, SiGe, SiC or SiO₂, and no other material's, passivant's or step's energy was checked. In 162 cases drawn at random, a wider search from another seed found a top over 0.1 eV lower in r²SCAN for 11, by up to 1.05 eV (65% of its barrier). In 124 cases, VASP's r²SCAN barrier on the same structures differed by 0.01 eV on average (0.9%).", "notes": ["In HSE06 the molecule starts bonded to Hf140, 1.46 eV under the separated parts, so the barrier from the start includes freeing it from there.", "In r²SCAN the path passes a well of at least 0.84 eV, so it is more than one step, and only one of its tops was climbed.", "In r²SCAN another route's end, with the products placed otherwise, lies 0.79 eV under this one's, so the barrier from there is that much higher."], "conventions": "The reaction energy is the end's less the start's. Each is this route's own local minimum, with the reactants or the products side by side, and their lowest form can lie well under it. Atoms keep their numbers in the clean stack, but for added ones and the site's own H, which follow those, and z runs across the layers. Each near atom is given in one periodic image, so a bond may cross the cell's edge. An IAO charge is an atom's charge in our DFT code's intrinsic atomic orbitals.", "bonds_in_HSE06": {"broken": ["Si93–H290", "Hf140–O291", "O291–H293"], "formed": ["Si93–O291", "H290–H293"]}, "barrier_eV": {"HSE06": 3.01, "HISS": 3.25, "r²SCAN": 2.95, "r²SCAN+rVV10": 2.96, "RPBE": 2.71}, "reverse_barrier_eV": {"HSE06": 1.45, "HISS": 1.66, "r²SCAN": 1.47, "r²SCAN+rVV10": 1.46, "RPBE": 1.27}, "reaction_energy_eV": {"HSE06": 1.56, "HISS": 1.6, "r²SCAN": 1.48, "r²SCAN+rVV10": 1.5, "RPBE": 1.45}, "eV over the neutral passivated site alone and H₂O in the gas": {"start": {"HSE06": -1.46, "HISS": -1.59, "r²SCAN": -1.64, "r²SCAN+rVV10": -1.84, "RPBE": -0.98}, "top": {"HSE06": 1.54, "HISS": 1.66, "r²SCAN": 1.31, "r²SCAN+rVV10": 1.11, "RPBE": 1.73}, "end": {"HSE06": 0.09, "HISS": 0.01, "r²SCAN": -0.16, "r²SCAN+rVV10": -0.35, "RPBE": 0.47}}, "agreement_of_the_functionals": {"spread_of_the_barrier": "0.54 eV, or 18% of HSE06's barrier", "all_give_the_reaction_energy_one_sign": true}, "paths": {"HSE06": {"distance_along_it_angstrom": [0.0, 1.73, 3.46, 5.3, 7.1, 8.68, 10.31], "uncorrected_energy_eV": [0.0, 0.45, 1.27, 1.65, 2.25, 3.0, 1.54], "lengths_angstrom": {"Si93–H290": [1.49, 1.5, 1.49, 1.49, 1.5, 1.77, 2.68], "Si93–O291": [4.7, 4.22, 3.34, 2.89, 2.36, 1.83, 1.65], "Hf140–O291": [2.17, 2.34, 3.37, 4.1, 4.43, 4.91, 4.87], "H290–H293": [2.97, 2.59, 2.16, 1.99, 2.04, 1.12, 0.74], "O291–H293": [0.96, 0.97, 0.96, 0.96, 0.96, 1.14, 2.06]}}, "r²SCAN": {"distance_along_it_angstrom": [0.0, 2.11, 4.09, 6.4, 9.87, 12.52, 14.17], "uncorrected_energy_eV": [0.0, 1.11, 0.27, 0.7, 1.84, 2.94, 1.47], "lengths_angstrom": {"Si93–H290": [1.5, 1.49, 1.5, 1.5, 1.49, 1.76, 2.68], "Si93–O291": [4.69, 3.38, 4.46, 4.03, 2.74, 1.84, 1.66], "Hf140–O291": [2.17, 3.32, 2.21, 2.51, 4.15, 4.92, 4.89], "H290–H293": [2.98, 2.59, 2.89, 2.48, 2.22, 1.13, 0.74], "O291–H293": [0.96, 0.97, 0.97, 0.97, 0.96, 1.14, 2.08]}}}, "hydrogen's_vibrations_in_r²SCAN": {"moving_atoms_with_all_others_held": ["H290", "H293"], "harmonic_modes_per_cm": {"start": [456, 589, 601, 1059, 2106, 3681], "top": ["1202i", 576, 938, 1189, 1616, 1898], "end": [335, 379, 504, 522, 647, 4418]}, "zero_point_energy_to_add_eV": {"barrier": {"H": -0.141, "D": -0.1}, "reverse_barrier": {"H": -0.036, "D": -0.026}, "reaction_energy": {"H": -0.105, "D": -0.074}}}, "rates": {"about": "Estimates as (kT/h) exp(−barrier/kT), with any zero-point term above, and with no entropy or tunnelling. They are for atoms that already lie as at that end, so the supply of a reactant isn't in them. A barrier under 0.15 eV has none, nor has a path with no top between its ends, or an end that is held or that lies over a dip. The isotope ratio is from the harmonic partition functions of the modes above. An error of 0.1 eV is a factor of 18 at 125 °C, and of 6 at 400 °C.", "forward at 125 °C": {"log10_per_second": {"HSE06": -23.4, "HISS": -26.4, "r²SCAN": -22.6, "r²SCAN+rVV10": -22.8, "RPBE": -19.6}, "spread_in_decades": 6.8, "rate_over_that_with_D_for_every_moving_H": 4.1}, "forward at 400 °C": {"log10_per_second": {"HSE06": -8.3, "HISS": -10.1, "r²SCAN": -7.9, "r²SCAN+rVV10": -8.0, "RPBE": -6.1}, "spread_in_decades": 4.0, "rate_over_that_with_D_for_every_moving_H": 2.6}, "reverse at 125 °C": {"log10_per_second": {"HSE06": -5.0, "HISS": -7.6, "r²SCAN": -5.2, "r²SCAN+rVV10": -5.1, "RPBE": -2.7}, "spread_in_decades": 4.9, "rate_over_that_with_D_for_every_moving_H": 2.3}, "reverse at 400 °C": {"log10_per_second": {"HSE06": 2.6, "HISS": 1.0, "r²SCAN": 2.4, "r²SCAN+rVV10": 2.5, "RPBE": 3.9}, "spread_in_decades": 2.9, "rate_over_that_with_D_for_every_moving_H": 2.1}}, "electrons_in_HSE06": {"gap of Si₀.₇₅Ge₀.₂₅, eV": 0.91, "start": {"iao_charges": {"H290": -0.07, "O291": -0.69, "H292": 0.4, "H293": 0.44, "Si93": 0.07}}, "top": {"iao_charges": {"H290": -0.24, "O291": -0.72, "H292": 0.43, "H293": 0.33, "Si93": 0.43}}, "end": {"iao_charges": {"H290": -0.05, "O291": -0.83, "H292": 0.41, "H293": 0.06, "Si93": 0.58}}}, "ends_in_HSE06": {"start": [{"atom": "H290", "bonds_angstrom": {"Si93": 1.494}}, {"atom": "O291", "bonds_angstrom": {"H293": 0.962, "H292": 0.994, "Hf140": 2.175}, "bond_angles_degrees": [110.1, 113.2, 113.4]}, {"atom": "H292", "bonds_angstrom": {"O291": 0.994}}, {"atom": "H293", "bonds_angstrom": {"O291": 0.962}}, {"atom": "Si93", "bonds_angstrom": {"H290": 1.494, "Si82": 2.362, "Ge87": 2.413, "Si92": 2.435}, "bond_angles_degrees": [105.4, 108.2, 108.7, 110.7, 111.3, 112.3]}], "end": [{"atom": "H290", "bonds_angstrom": {"H293": 0.742}}, {"atom": "O291", "bonds_angstrom": {"H292": 0.959, "Si93": 1.654}, "bond_angles_degrees": [118.7]}, {"atom": "H292", "bonds_angstrom": {"O291": 0.959}}, {"atom": "H293", "bonds_angstrom": {"H290": 0.742}}, {"atom": "Si93", "bonds_angstrom": {"O291": 1.654, "Si82": 2.39, "Ge87": 2.393, "Si92": 2.462}, "bond_angles_degrees": [103.0, 106.8, 108.4, 108.9, 111.2, 118.5]}]}, "near_atoms_in_HSE06_angstrom": {"start": {"H293": [0.92, -2.51, 1.43], "H290": [0.6, -0.25, -0.47], "O291": [0.59, -3.02, 2.17], "H292": [0.79, -3.99, 2.04], "Si93": [0.36, -0.67, -1.89], "O120": [-2.02, 1.71, 1.48], "O214": [-2.73, -0.8, 1.57], "Si92": [-1.44, -2.31, -1.93], "O103": [-2.21, -2.41, -0.45], "Si82": [-0.41, 1.14, -3.19], "O101": [-1.64, 3.11, -0.69], "O201": [1.97, -0.89, 2.9], "O289": [2.79, 1.38, 1.89], "Si254": [-2.63, 0.57, 2.43], "Si90": [-2.06, 2.31, -2.04], "O98": [-3.13, 1.19, -1.55], "Si275": [-3.41, -1.7, 0.41], "Si119": [-2.11, 3.18, 0.85], "Ge87": [2.35, -1.56, -2.93], "O105": [3.5, 2.0, -0.61], "Si251": [3.19, 2.55, 0.89], "Si138": [2.85, 0.43, 3.18], "O236": [-0.86, 4.0, 1.51], "O100": [-4.38, -0.83, -0.57], "Si160": [0.62, 4.42, 0.99], "Si89": [-4.15, -0.01, -1.98], "Hf140": [1.24, -2.27, 4.11], "Ge74": [-1.74, -0.08, -4.76], "O99": [2.36, -4.31, -1.37], "O106": [0.43, 5.24, -0.38], "Ge79": [0.99, -2.89, -4.52], "O173": [-0.54, -2.84, 4.93], "O169": [1.23, 5.36, 2.19], "O242": [4.32, -3.31, 2.51], "Si282": [1.67, 4.96, 3.73], "O139": [1.64, -4.45, 4.41], "O143": [-1.44, -5.31, 4.58]}, "top, those over 0.1 Å from the start": {"H293": [0.0, 0.0, 0.0], "H290": [-0.92, 0.01, -0.64], "O291": [1.1, -0.19, -0.23], "H292": [1.63, -0.78, 0.32], "Si93": [0.26, -0.64, -1.8], "O201": [1.95, -1.01, 2.84], "O289": [2.81, 1.28, 1.85], "Hf140": [1.29, -2.29, 4.2], "O173": [-0.55, -2.86, 4.77]}, "end, those over 0.1 Å from the start": {"H293": [-1.02, 0.2, -0.04], "H290": [-1.61, 0.26, -0.49], "O291": [0.93, -0.45, -0.3], "H292": [1.8, -0.09, -0.13], "Si93": [0.47, -0.72, -1.87], "O120": [-2.07, 1.75, 1.57], "O201": [1.94, -0.99, 2.88], "O289": [2.79, 1.27, 1.82], "O98": [-3.22, 1.25, -1.61], "O173": [-0.56, -2.84, 4.8]}}, "other_routes_in_r²SCAN": ["Its top lies 0.07 eV under the given one's.", "Its top lies 0.07 eV under the given one's."], "run_times": ["r²SCAN relaxation in our DFT code (289 atoms): 197 s on 16 vCPUs (AMD EPYC).", "r²SCAN single point with a search for lower states in our DFT code, 4 runs (289 to 292 atoms): 242 to 433 s each on 32 vCPUs (AMD EPYC, Intel Xeon).", "sketches of the reaction's routes from a model of springs: 5 s on 2 vCPUs (AMD EPYC).", "searches for saddles and their ends with a learned potential, and not DFT (292 atoms): 210 s on one shared H100.", "r²SCAN single point in our DFT code, 4 runs (292 atoms): 116 to 315 s each on 16 vCPUs (AMD EPYC, Intel Xeon).", "r²SCAN relaxation of a reaction's end in our DFT code, 8 runs (292 atoms): 222 to 1,090 s each on 16 vCPUs (AMD EPYC, AMD EPYC 9755, Intel Xeon 6975P-C).", "r²SCAN elastic band in our DFT code, 3 runs (292 atoms): 1,531 to 4,609 s each on 32 vCPUs (AMD EPYC, Intel Xeon).", "HSE06 relaxation in our DFT code (289 atoms): 642 s on 32 vCPUs (AMD EPYC).", "HSE06 single point with a search for lower states in our DFT code (289 atoms): 87 s on one H200.", "HSE06 relaxation of a reaction's end in our DFT code, 2 runs (292 atoms): 406 to 617 s each on 32 vCPUs (AMD EPYC).", "HSE06 elastic band in our DFT code (292 atoms): 290 s on one H100.", "HSE06 single point with a search for lower states in our DFT code, 3 runs (292 atoms): 79 to 81 s each on one H100.", "HISS single point with a search for lower states in our DFT code, 4 runs (289 to 292 atoms): 97 to 105 s each on one H100.", "RPBE single point with a search for lower states in our DFT code, 4 runs (289 to 292 atoms): 91 to 291 s each on 32 vCPUs (AMD EPYC, Intel Xeon).", "r²SCAN+rVV10 single point with a search for lower states in our DFT code, 4 runs (289 to 292 atoms): 119 to 283 s each on 32 vCPUs (AMD EPYC, AMD EPYC 9755).", "r²SCAN displacements of hydrogen in our DFT code, 3 runs (292 atoms): 853 to 2,756 s each on 16 vCPUs (Intel Xeon)."]}